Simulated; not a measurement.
{"step": "cyclo[BBB]* → BBB*", "face": "Mo(110)", "about": "Part of a survey of atoms and small clusters of C, B, Si and P, some with N or O, which a precursor or co-reactant might leave in the thermal atomic layer deposition of Mo on itself. The slab was cut from the crystal at rev-vdW-DF2's lattice (a = 3.149 Å), and is 6.7 Å thick, with its lowest 50% of atoms held. In rev-vdW-DF2's tests of this slab with Cl, CO and an adatom, a finer k-mesh than the energies' moved an energy of adsorption by up to 0.03 eV (1.5%), a wider cell (where the site was the same) by 0.02 eV (0.8%), and more held layers by 0.02 eV (0.9%), where the percentages are of those energies' mean size. ", "method": "Plane-wave PAW DFT in our DFT code. rev-vdW-DF2 made the structures and vibrations, from starts that learned potentials proposed, and r²SCAN+rVV10, optB88-vdW and RPBE are single points on those structures. optB88-vdW is close kin to rev-vdW-DF2, so their agreement shows little, and RPBE has no dispersion, so it binds large fragments too weakly. A star marks what is adsorbed. Each fragment is alone in its cell on a clean face, where a film that grows is crowded and rough. Energies are electronic, with no zero-point energy unless they say so. The slab is Mo64, with its lowest 32 atoms held, in a cell of 1.12 nm² by 22.5 Å, with a dipole correction. Its k-mesh is 2×2 shifted for structures and 3×3 for energies, which are extrapolated from a Gaussian smearing of 0.2 eV. Each energy had a search for lower electronic states. rev-vdW-DF2's also tested for a magnet, and the other methods have spin only where it found one. Wavenumbers are with the slab held still, so by the reduced mass the stretch of a bond to one of its atoms is too low, by up to about half where that atom is much the lighter. Reactants and products are each at their lowest found, and apart, from runs that aren't among those timed here. Atoms count as bonded within 1.22 times the sum of their covalent radii plus 0.1 Å, and hollows of different stacking aren't told apart.", "search": "The learned potential PET-MAD began 18 scans and 40 guesses with the bonds half made, and refined the lowest, which it also tried at 24 other places. Another learned potential climbed from 32 copies of the lowest tops. DFT tried 3 of the lowest paths, and a lower one may exist. Moves between sites and conformers are taken to be faster than the step. One calculator jumped between all these structures, which is the likely cause of any warning on its trajectory's energy.", "known_errors": ["Against 15 barriers of small molecules on Ru, Rh, Ir and NiAl, derived from measurements (three are those of functionals that match molecular beams, one of them RPBE), the mean absolute error was 0.41 eV (46% of the mean size) in rev-vdW-DF2, 0.50 (55%) in r²SCAN+rVV10, 0.35 (39%) in optB88-vdW and 0.16 (18%) in RPBE. On average rev-vdW-DF2 put the 7 from the gas 0.56 eV (77%) too low, the 5 splittings on the surface 0.29 eV (31%) too low and the 3 recombinations 0.28 eV (22%) too high. In rev-vdW-DF2, 29 differences between them of over 0.2 eV (0.87 on average) were 58% off, and 86% had the right sign. So rev-vdW-DF2 missed our pass mark (0.2 eV and 25%, with differences under 50% off and 85% right in sign). RPBE met it. Trends between faces are barely tested. No measured case had a halogen, a precursor or a large ligand, or was on Mo or a silicide.", "No measured case had B, Si, P, a bare cluster or a C–C scission, and the error in an energy of formation grows with each atom.", "A random 162 steps were searched again on PET-MAD alone, about three times as hard and from another seed. In rev-vdW-DF2 its top was over 0.1 eV lower (about 14% of a typical barrier) in 24, and that much higher in 11. Only 10 of the lower ones were converged saddles that lead to the products, and those were at most 0.5 eV lower.", "As a test of the program alone, VASP made r²SCAN+rVV10 single points on the same structures for 1099 steps of smaller fragments without spin. Its barriers differed from our DFT code's by a mean 0.004 eV (0.6% of their mean size), and by at most 0.03."], "outcome": "The top is a saddle that was converged on DFT's forces, with a negative curvature along its mode. DFT relaxations from its two sides gave the structures before and after it. Those could stop at 0.05 eV/Å, so either may be a shelf and no true minimum.", "top_above_the_reactants_eV": {"rev-vdW-DF2": 0.09, "r²SCAN+rVV10": 0.11, "optB88-vdW": 0.09, "RPBE": 0.09, "range": "0.02 eV, of values near zero (0.02 eV without RPBE)"}, "reaction_energy_eV": {"rev-vdW-DF2": -0.93, "r²SCAN+rVV10": -0.98, "optB88-vdW": -0.92, "RPBE": -0.91, "range": "0.07 eV, 7% of their mean size (0.06 eV without RPBE)", "signs": "agree"}, "rates": {"about": "By transition-state theory, at kT/h over the highest in free energy of the top and the two sides, with no tunnelling, diffusion or count of equivalent paths. Where two fragments meet, a constant is per site, and is to be multiplied by both coverages. The adsorbate's atoms vibrate harmonically on a rigid slab, with imaginary modes and those under 50 cm⁻¹ raised to that, which understates the entropy of what is loosely bound.", "°C": [200, 300, 400], "forward": {"rev-vdW-DF2_zero_point_change_to_the_top_eV": -0.02, "rev-vdW-DF2_prefactor_over_the_top_at_300_°C_per_s": "6.6e+12", "log10_rate_constant_per_s": {"rev-vdW-DF2": [12.1, 12.3, 12.4], "r²SCAN+rVV10": [11.9, 12.1, 12.2], "optB88-vdW": [12.1, 12.3, 12.4], "RPBE": [12.1, 12.3, 12.4], "range": [0.2, 0.2, 0.2], "range_without_RPBE": [0.2, 0.2, 0.2]}}, "backward": {"rev-vdW-DF2_zero_point_change_to_the_top_eV": -0.03, "rev-vdW-DF2_prefactor_over_the_top_at_300_°C_per_s": "8.5e+12", "log10_rate_constant_per_s": {"rev-vdW-DF2": [2.4, 4.2, 5.6], "r²SCAN+rVV10": [1.6, 3.6, 5.1], "optB88-vdW": [2.5, 4.3, 5.6], "RPBE": [2.5, 4.3, 5.6], "range": [0.9, 0.7, 0.5], "range_without_RPBE": [0.9, 0.7, 0.5]}}}, "in_rev-vdW-DF2": {"apart": {"cyclo[BBB]*": "B to 2 Mo (×2); B to 3 Mo", "BBB*": "B to 4 Mo; B to 3 Mo (×2)"}, "along_the_path": {"before": {"eV_against_the_top_on_the_structures_mesh": -0.12, "parting_B1–B2_Å": 1.71, "bonded": "B to 3 Mo; B to 2 Mo (×2)"}, "top": {"eV_against_the_top_on_the_structures_mesh": 0.0, "parting_B1–B2_Å": 2.08, "bonded": "B to 3 Mo (×2); B to 2 Mo"}, "after": {"eV_against_the_top_on_the_structures_mesh": -1.01, "parting_B1–B2_Å": 3.08, "bonded": "B to 3 Mo (×2); B to 4 Mo"}}, "at_the_top": {"bonds_to_the_slab_Å": {"B1–Mo(s)": [2.22, 2.27, 2.29], "B2–Mo(s)": [2.16, 2.25, 2.48], "B3–Mo(s)": [2.16, 2.21]}, "own_bonds_Å": {"B1–B2": 2.08, "B1–B3": 1.63, "B2–B3": 1.65}, "bader_charge_e": -1.28, "bader_charges_e": {"B1": -0.42, "B2": -0.41, "B3": -0.46}, "work_function_eV": {"clean": 4.84, "with_it": 5.0}, "d_band_centre_of_the_bonded_atoms_when_clean_eV": -0.21, "largest_move_of_a_slab_atom_Å": 0.19, "wavenumbers_cm-1": "285i 290 349 414 479 509 543 882 933", "structure_Å": "B1 0.00 0.00 1.54; B2 2.07 -0.17 1.55; B3 0.92 -1.34 1.64; Mo(s) 1.20 1.04 -0.02; Mo(s) -0.61 -1.66 0.09; Mo(s) -1.51 0.93 0.13; Mo(s) 2.26 -1.82 0.02; Mo(s) 3.86 0.82 0.13"}}, "run_times": ["a search for a fragment's poses with the learned potential PET-MAD (67 atoms): 263 s on 16 vCPUs (Intel Xeon).", "a search for a step's saddles with the learned potential PET-MAD (67 atoms): 216 s on 16 vCPUs (Intel Xeon).", "rev-vdW-DF2 search for a saddle and its ends in our DFT code, with the learned potential PET-MAD choosing the steps, 2 runs (67 atoms): 238 to 720 s each on 16 vCPUs (AMD EPYC, Intel Xeon).", "rev-vdW-DF2 relaxation of a slab in our DFT code (64 atoms): 29 s on 16 vCPUs (AMD EPYC).", "rev-vdW-DF2 single point on a slab in our DFT code, with a search for lower electronic states, 3 runs (64 to 67 atoms): 19 to 242 s each on 16 vCPUs (AMD EPYC, Intel Xeon).", "r²SCAN+rVV10 single point on a slab in our DFT code, with a search for lower electronic states, 2 runs (64 to 67 atoms): 123 to 383 s each on 16 vCPUs (AMD EPYC, Intel Xeon).", "optB88-vdW single point on a slab in our DFT code, with a search for lower electronic states, 2 runs (64 to 67 atoms): 37 to 45 s each on 16 vCPUs (AMD EPYC).", "RPBE single point on a slab in our DFT code, with a search for lower electronic states, 2 runs (64 to 67 atoms): 32 to 93 s each on 16 vCPUs (AMD EPYC, Intel Xeon).", "searches for saddles and their ends with a learned potential, and not DFT (67 atoms): 15 s on one shared H100.", "rev-vdW-DF2 force constants of an adsorbate by finite differences in our DFT code (67 atoms): 320 s on 16 vCPUs (Intel Xeon)."]}